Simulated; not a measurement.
{"material": "amorphous Si₉₂Ti₈ oxide", "nominal_atomic_percent": {"O": 66.67, "Si": 30.67, "Ti": 2.67}, "how_its_cells_were_made": "The learned potential PET-MAD-S 1.6 cooled 6 melts of about 100 atoms (starting temperature 4400 to 4500 K) at 97 to 99 K/ps, with its pressure corrected to DFT's, to 45% of their starting temperature, and then to 300 K in a few ps. VASP, in r²SCAN+rVV10 without spin, then relaxed each glass's atoms and volume at 0 K. Springs kept the hot anions from pairing. So fast a quench leaves more disorder than a real glass has, and the composition may really crystallise or unmix.", "cell": "Number 3 of 6. One cell's values scatter about the glass's.", "atoms_in_the_cell": {"O": 66, "Si": 30, "Ti": 3}, "structure": {"method": "A learned potential's quench, last relaxed in r²SCAN+rVV10 by our DFT code.", "cubic_cell_side_angstrom": 11.271, "positions_angstrom": {"O": [[6.08, 11.08, 6.44], [7.6, 3.35, 5.44], [10.49, 9.2, 1.27], [10.39, 7.68, 10.35], [1.5, 3.24, 5.36], [6.16, 3.48, 0.55], [8.64, 5.88, 9.32], [1.08, 1.66, 3.4], [9.0, 6.44, 0.8], [10.73, 0.51, 1.74], [2.21, 6.4, 11.21], [6.98, 5.48, 1.86], [11.11, 4.17, 7.8], [8.25, 5.8, 6.45], [8.7, 8.64, 8.29], [8.71, 9.66, 10.69], [0.35, 3.0, 1.25], [2.2, 8.47, 1.49], [8.93, 5.36, 3.44], [1.48, 5.62, 6.28], [9.84, 8.48, 5.83], [4.71, 0.38, 8.68], [7.61, 3.85, 8.09], [5.78, 2.26, 7.13], [4.46, 1.63, 1.3], [9.73, 10.1, 3.61], [1.93, 10.7, 8.24], [4.62, 7.63, 8.88], [4.17, 10.84, 11.05], [3.5, 10.56, 2.36], [9.14, 3.88, 1.21], [6.51, 10.11, 9.44], [6.89, 7.78, 10.2], [10.76, 5.08, 10.84], [0.15, 8.92, 7.96], [2.72, 8.72, 4.21], [6.02, 5.26, 4.47], [4.46, 7.04, 3.56], [9.73, 10.93, 6.14], [4.55, 4.88, 2.15], [1.98, 0.88, 0.97], [8.33, 1.55, 7.07], [10.43, 6.64, 7.38], [1.18, 6.25, 8.82], [4.32, 8.07, 0.06], [6.23, 6.05, 7.88], [10.37, 2.6, 10.3], [5.14, 9.28, 4.79], [3.43, 3.89, 7.0], [1.97, 2.0, 8.26], [1.21, 0.69, 5.93], [3.6, 0.8, 6.53], [10.41, 2.04, 5.31], [3.37, 4.84, 4.52], [1.66, 3.87, 9.85], [4.19, 7.28, 6.22], [4.34, 2.68, 10.09], [7.68, 9.65, 5.0], [6.31, 8.51, 7.0], [10.74, 1.38, 7.89], [3.55, 5.19, 9.27], [5.45, 5.82, 10.98], [11.26, 10.19, 10.19], [0.96, 10.11, 3.05], [2.08, 8.75, 10.02], [6.27, 1.07, 10.74]], "Si": [[7.31, 2.77, 6.93], [5.72, 4.95, 1.03], [5.07, 0.8, 7.17], [2.49, 4.42, 5.8], [6.32, 9.63, 5.82], [5.43, 11.15, 10.02], [2.39, 9.44, 2.79], [0.73, 1.91, 4.95], [2.69, 7.96, 0.04], [10.46, 3.61, 0.29], [10.23, 9.2, 10.96], [10.77, 10.3, 2.41], [4.09, 8.06, 4.75], [2.08, 5.48, 9.9], [10.07, 8.22, 7.42], [0.42, 5.68, 7.51], [0.74, 1.53, 1.82], [7.75, 5.46, 7.99], [5.31, 2.24, 0.05], [9.27, 9.8, 5.11], [7.72, 9.04, 9.57], [4.61, 5.44, 3.68], [5.3, 7.32, 7.45], [9.65, 6.26, 10.59], [3.51, 0.32, 1.1], [2.15, 0.69, 7.25], [8.57, 5.28, 1.86], [1.07, 9.62, 9.09], [5.34, 7.3, 10.33], [9.81, 1.19, 6.58]], "Ti": [[3.32, 3.45, 8.8], [7.77, 5.04, 4.87], [0.2, 2.74, 8.84]]}}, "density": {"method": "The volume that VASP's r²SCAN+rVV10 gave after the learned potential's quench.", "known_error": "It was 4% from the measured density (root mean square) in 45 oxide glasses and dense films.", "g_per_cm3": 2.37}, "thermal_conductivity": {"method": "Calculated by the harmonic theory of Allen and Feldman, in r²SCAN+rVV10 without spin, by our plane-wave PAW DFT code. That relaxed the cell's atoms again at its volume, to 0.003 eV/Å, and found its force constants by perturbation theory, at 500 eV and Γ. They were interpolated to 4×4×4 wavevectors, with the long-ranged forces of the Born charges. A mode's diffusivity sums its couplings to the others by the heat flux, and we gave that sum's delta function a Gaussian's standard deviation of 1.5 meV, which is four spacings of the lower half of the modes. The modes have Bose–Einstein statistics, and the structure is frozen at every temperature. Anharmonicity, the long free paths of sound waves, any electrons' heat and a film's interfaces are left out.", "known_error": "It usually reads low, and it failed its check on films. For about 55 bulk oxide glasses at room temperature, it gave a median 0.8 of the measured value, and 0.65 to 1.1 for eight in ten. About a quarter of those were measured as diffusivities, which we multiplied by our own heat capacities. For 19 oxide and nitride films the median was 0.8 too, but that range was 0.5 to 1.6, and it predicted the changes between one laboratory's films no better than assuming none. In–Zn and In–Ga–Zn oxides read 0.45 to 0.75, and no oxide of Hf or Zr could be checked. Other temperatures are nearly unchecked, and the cold values can be much lower still, as Si₃N₄'s was at 100 K.", "at_300_k_w_per_m_k": 0.927, "along_x_y_and_z_at_300_k_w_per_m_k": [0.935, 0.903, 0.943], "by_temperature_w_per_m_k": {"100 K": 0.452, "150 K": 0.633, "200 K": 0.761, "250 K": 0.855, "300 K": 0.927, "400 K": 1.03, "500 K": 1.09, "600 K": 1.13}}, "dielectric_response": {"method": "Perturbation theory in r²SCAN+rVV10 by our DFT code, on a shifted 2×2×2 mesh, with the ions' part from the harmonic modes at Γ. One soft mode can dominate that part in a cell.", "known_error": "These weren't themselves checked against measurements. In 356 oxide cells both constants were a median 2% above those of a method in VASP, whose static constant erred by about 25% against measured oxides. That one was 1.6 to 1.8 times too high for five of nine films with much La or Zr, and only 0.4 to 0.6 of the four highest measured constants, those of Nb₂O₅, SrTa₂O₆, LaLuO₃ and a bismuth borate.", "electronic_dielectric_constant": 2.33, "static_dielectric_constant": 4.31, "mean_born_charges_e": {"O": -1.66, "Si": 3.3, "Ti": 3.58}}, "run_times": ["r²SCAN+rVV10 relaxation, perturbation theory with a field and Allen–Feldman sums in our DFT code (99 atoms): 439 s on 16 vCPUs (AMD EPYC)."]}